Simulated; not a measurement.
{"property": "how strain changes a point defect's energies", "host": "L1₂ Al3Sc", "formula": "Al3Sc", "defect": "Cr on a site of Al", "symbol": "Cr_Al", "method": "Plane-wave PAW DFT, in a supercell of 108 sites with 6×6×6 k-points, Methfessel–Paxton smearing of 0.2 eV and the defect's own symmetry, at 0 K and without vibrations, dispersion or spin–orbit coupling. It started on that site and was rattled and relaxed, and no other site was searched. PBEsol relaxed the atoms to 0.005 eV/Å without strain, and to 0.01 at each strain of the series. r²SCAN and RPBE each moved the atoms again, without strain. Each method has its own lattice and elastic constants, and its cutoff's middle is 390 eV in PBEsol, 570 eV in r²SCAN and 390 eV in RPBE. Each relaxed cell was searched for lower electronic states of that symmetry. A strained one starts from the unstrained structure and magnetic order, so another form may come lower under strain. Dipoles come from the stress less the perfect supercell's, averaged over the defect's own symmetry.", "known_error": "On about 4×4×4 k-points the main method (PBEsol, or RPBE in Fe, Co and Ni) missed 63 measured volumes of solutes and vacancies in elemental metals by just over 25% of their mean size on average, with every clear sign right, which narrowly fails a mark that was set beforehand. It was worst in iron and for both vacancies that were checked, whose contractions came out about twice the measured ones. No compound was checked. The series' departures from straight lines depend on the k-mesh, and are unsure.", "definitions": "Strain and stress are positive in tension. The conventional cell's a lies along x and its b in the plane of x and y, and tensors are listed as xx, yy, zz, yz, xz and xy. The elastic dipole is minus the formation energy's slope in the strain, with the atoms' chemical potentials fixed. The relaxation volume is that energy's slope in the pressure, where 1 Å³ is 6.24 meV/GPa. It's the crystal's change of volume at a fixed number of sites. An atom's listed neighbours are only its nearest, and may leave out bonds that are over about a tenth longer. Under biaxial strain the crystal is a film on the named plane with a free face, and under uniaxial stress a bar along the named direction with free sides, both by linear elasticity. Slopes are for the printed orientation under each equivalent plane or direction. The series takes at each sign the one that lowers the energy most, as if the defect could turn.", "notes": ["At a biaxial strain of -2% in PBEsol, the defect may have changed its form, as its spin moved."], "host_crystal": {"space_group": "Pm-3m", "a_b_c_Å": {"PBEsol": [4.071, 4.071, 4.071], "r²SCAN": [4.086, 4.086, 4.086], "RPBE": [4.138, 4.138, 4.138]}, "volume_per_atom_Å3": {"PBEsol": 16.87, "r²SCAN": 17.06, "RPBE": 17.71}, "bulk_modulus_GPa": {"PBEsol": 92, "r²SCAN": 94, "RPBE": 83}, "elastic_constants_in_PBEsol_GPa": {"C11": 192, "C12": 42, "C44": 78}}, "structure_in_PBEsol": {"point_group_within_0.04_Å": "4/mmm", "in_words": "One Cr has 8 Al at 2.79 Å and 4 Sc at 2.92 Å, and lies on a site of Al, which in the perfect crystal has 12 neighbours at a mean 2.88 Å. The largest moments, in μB, are 2.78 on Cr.", "nearest_atoms_Å": ["Cr 0.00 0.00 0.00", "Al 1.98 -1.97 0.00", "Al 1.98 0.00 -1.97", "Al 1.98 0.00 1.97", "Al -1.98 -1.97 0.00", "Al -1.98 0.00 -1.97", "Al 1.98 1.97 0.00", "Al -1.98 0.00 1.97", "Al -1.98 1.97 0.00", "Sc 0.00 -2.06 -2.06", "Sc 0.00 -2.06 2.06", "Sc 0.00 2.06 -2.06", "Sc 0.00 2.06 2.06"]}, "change_in_the_cell's_moment_μB": {"PBEsol": 3.0, "r²SCAN": 4.0, "RPBE": 3.5}, "guest's_moment_μB": {"PBEsol": 2.8, "r²SCAN": 3.6, "RPBE": 3.2}, "Bader_charges_and_volumes_in_PBEsol": "Cr -0.35 e and 17.2 Å³; the perfect host's Al -0.36 e and 18.4 Å³; the perfect host's Sc +1.09 e and 12.2 Å³", "elastic_dipole_eV": {"PBEsol": [0.4, -0.2, -0.2, 0.0, 0.0, 0.0], "r²SCAN": [1.6, 1.3, 1.3, 0.0, 0.0, 0.0], "RPBE": [1.0, 0.6, 0.6, 0.0, 0.0, 0.0]}, "relaxation_volume_Å3": {"PBEsol": 0.0, "r²SCAN": 2.3, "RPBE": 1.4}, "slopes_of_the_formation_energy": {"meV_per_%_of_biaxial_strain": {"(0 0 1), (0 1 0)": {"PBEsol": -3, "r²SCAN": -23, "RPBE": -14}, "(1 0 0)": {"PBEsol": 6, "r²SCAN": -19, "RPBE": -7}}, "meV_per_%_of_strain_under_uniaxial_stress": {"[1 0 0]": {"PBEsol": -5, "r²SCAN": -12, "RPBE": -8}, "[0 1 0], [0 0 1]": {"PBEsol": 3, "r²SCAN": -8, "RPBE": -3}}}, "agreement_of_the_methods": "Each of the defect's volumes and slopes has 3 methods. Of the 4 that aren't close to zero, they differ on the sign of 2 (the volume of the defect and the biaxial slope for the defect on (1 0 0)), and their range is a median 95% of the largest size.", "series_in_PBEsol": {"hydrostatic_pressure": {"volume_change_%": [-1.5, 0.0, 1.5], "pressure_GPa": [1.42, 0.0, -1.33], "defect": {"change_in_formation_energy_meV": [-1, 0, 0], "mean_distance_from_Cr_to_its_8_nearest_Al_Å": [2.781, 2.795, 2.809]}}, "biaxial_strain_on_(0 0 1)_unless_another_is_named": {"strain_%": [-2.0, -1.0, 0.0, 1.0, 2.0], "stress_GPa": [-4.75, -2.26, 0.0, 2.05, 3.88], "volume_change_per_unit_strain": 1.56, "defect": {"plane": ["(1 0 0)", "(1 0 0)", null, "(0 0 1)", "(0 0 1)"], "change_in_formation_energy_meV": [-33, -11, 0, -5, -13], "mean_distance_from_Cr_to_its_8_nearest_Al_Å": [2.783, 2.789, 2.795, 2.813, 2.83]}}, "uniaxial_stress_along_[1 0 0]_unless_another_is_named": {"strain_%": [-1.0, 0.0, 1.0], "stress_GPa": [-1.79, 0.0, 1.74], "volume_change_per_unit_strain": 0.64, "defect": {"direction": ["[0 1 0]", null, "[1 0 0]"], "change_in_formation_energy_meV": [-4, 0, -6], "mean_distance_from_Cr_to_its_8_nearest_Al_Å": [2.793, 2.795, 2.807]}}}, "run_times": ["PBEsol relaxation, in the DFT code (108 atoms): 26 s on 32 vCPUs (AMD EPYC).", "PBEsol relaxation and search for lower states of the perfect supercell, in the DFT code (108 atoms): 32 s on 32 vCPUs (AMD EPYC).", "PBEsol relaxation and search for lower states, in the DFT code (108 atoms): 137 s on 32 vCPUs (AMD EPYC).", "PBEsol relaxations and searches for lower states under strain of the perfect supercell, in the DFT code, 5 runs (108 atoms): 64 to 221 s each on 32 vCPUs (AMD EPYC).", "PBEsol relaxations and searches for lower states under strain, in the DFT code, 3 runs (108 atoms): 297 to 738 s each on 32 vCPUs (Intel Xeon).", "r²SCAN relaxation and search for lower states of the perfect supercell, in the DFT code (108 atoms): 53 s on 32 vCPUs (AMD EPYC).", "r²SCAN relaxation and search for lower states, in the DFT code (108 atoms): 193 s on 32 vCPUs (AMD EPYC).", "RPBE relaxation and search for lower states of the perfect supercell, in the DFT code (108 atoms): 46 s on 32 vCPUs (AMD EPYC).", "RPBE relaxation and search for lower states, in the DFT code (108 atoms): 234 s on 32 vCPUs (Intel Xeon)."]}